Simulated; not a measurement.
{"formula": "Cs2PdF4", "space_group": "P4/mmm", "property": "Bader charges", "method": {"name": "r²SCAN, with Bader's analysis of the density", "program": "our DFT code", "known_error": "In our tests on over 100 crystals, our DFT code's and VASP's mean charges of an element differed by 0.01 e in the median, and by about 0.3 e at most, in perchlorates, where our DFT code's match a calculation with all the electrons."}, "notes": ["A Bader charge is not an oxidation state: in a salt it's usually smaller, and in an alloy it also counts how the atoms share the space.", "Our own script averages the atoms' charges, and gives any maximum of the density on a bond between two like atoms of a non-metal or metalloid to those atoms.", "The remaining notes are on the crystal's structure and ground state.", "In our tests on compounds of Rh, Ir, Pd, Pt or Au with oxygen or a halogen, the gap in r²SCAN was typically 30 to 50% narrower than HSE06's, which may itself be too wide."], "values": {"mean_charges_e": {"Cs": 0.92, "Pd": 1.03, "F": -0.72}, "mean_basin_volumes_Å3": {"Cs": 34.5, "Pd": 19.8, "F": 15.9}}, "structure": {"cell": {"a": 6.572, "c": 3.982}, "sites": [["Cs", "2e", 0, 0.5, 0.5], ["Pd", "1a", 0, 0, 0], ["F", "4j", 0.2122, 0.2122, 0]], "relaxed_in": "r²SCAN", "starting_structure": "a calculated one from the Open Quantum Materials Database"}, "ground_state": {"method": "r²SCAN", "program": "our DFT code", "energy_above_hull_meV_per_atom": 0, "magnetic_order": "none"}, "notes_on_the_results": {"notes": ["The basins leave out 11% of the cell, where the density is under 0.001 electrons per bohr³."]}, "run_times": {"this_property": ["Our DFT code, r²SCAN single point with Bader charges (7 atoms, 216 k-points): 11 s on 4 vCPUs (Intel Xeon)."]}}